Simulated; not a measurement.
{"formula": "BaMg2Al2N4", "space_group": "Cm", "property": "Pockels effect", "method": {"name": "r²SCAN perturbation theory for χ⁽²⁾, the Raman tensors, the Born charges and the vibrations at Γ, in a clamped cell at 0 K and at low optical frequency", "program": "Our DFT code, with our own scripts for combining those by Veithen, Gonze and Ghosez's formula", "known_error": "In our tests on ten bulk crystals with gaps over 1.5 eV in r²SCAN, a main entry was typically 16% from the measured one and 0.6 to 1.3 times it, but three or four times off against films of AlN and GaN, and other entries were rougher."}, "notes": ["r is in Voigt's notation, with x along a, y along b and z normal to both. Symmetry gives the entries that aren't listed, and all change sign in the inverted crystal.", "Each largest value is over all polarisations of the light and directions of the field. The field's sense, which isn't given, is the one that makes r positive, and its parts' signs follow that.", "A field E changes the refractive index n by −n³rE/2.", "The electrons' and the ions' parts are given for the six largest entries only.", "The remaining notes are on the crystal's structure and ground state.", "The gap in r²SCAN is typically 20 to 30% too narrow, by our tests."], "caution": "The crystal's structure or ground state is in some doubt; see the notes after the results.", "structure": {"cell": {"a": 11.581, "b": 3.387, "c": 8.254, "beta": 134.47}, "sites": [["Ba", "2a", 0, 0, 0], ["Mg", "2a", 0.1838, 0, 0.8214], ["Mg", "2a", 0.3785, 0, 0.5513], ["Al", "2a", 0.6459, 0, 0.4567], ["Al", "2a", 0.8155, 0, 0.1887], ["N", "2a", 0.2256, 0, 0.6176], ["N", "2a", 0.4151, 0, 0.2161], ["N", "2a", 0.6161, 0, 0.8714], ["N", "2a", 0.7601, 0, 0.357]], "relaxed_in": "r²SCAN", "starting_structure": "a calculated one, made by putting other elements into a structure from the Materials Project or the Crystallography Open Database and relaxing it with the learned potential PET-OMat"}, "values": {"largest_r_pm_per_V": 2.5, "largest_n3r_pm_per_V": 28.9, "largest_n3r_over_the_permittivity_along_the_field_pm_per_V": 2.17, "of_the_largest_r": {"light_polarised": "at θ = 87° from z and φ = 129° from x", "field": "at θ = 83° from z and φ = 111° from x", "electrons_part_pm_per_V": 1.21, "ions_part_pm_per_V": 1.28, "clamped_permittivity_along_the_field": 13.4, "vibrations_that_give_most": [{"frequency_cm-1": 108, "part_pm_per_V": 1.01, "kinetic_energy": "54% on Ba, 17% on N, 16% on Al and 14% on Mg"}, {"frequency_cm-1": 599, "part_pm_per_V": 0.31, "kinetic_energy": "71% on N and 29% on Mg"}]}, "r_pm_per_V": {"r62": -2.36, "r21": -1.91, "r33": 1.53, "r31": 0.88, "r53": 0.71, "r11": 0.71, "r13": 0.48, "r51": 0.4, "r23": 0.22, "r42": 0.11}, "electrons_parts_pm_per_V": {"r62": -1.13, "r21": -1.2, "r33": 0.67, "r31": 0.42, "r53": 0.41, "r11": 0.7}, "ions_parts_pm_per_V": {"r62": -1.23, "r21": -0.7, "r33": 0.86, "r31": 0.46, "r53": 0.3, "r11": 0.01}, "refractive_indices_for_light_polarised": {"along b": 2.235, "at θ = 10° from z and φ = 0° from x": 2.287, "at θ = 80° from z and φ = 180° from x": 2.303}}, "ground_state": {"method": "r²SCAN", "program": "our DFT code", "energy_above_hull_meV_per_atom": 6, "magnetic_order": "none"}, "repeats": [{"of": "the Pockels tensor", "report": ["Pockels effect: ABINIT reaches it only in the LDA, so both programs were run in that, on the same structure. ABINIT has norm-conserving potentials. Their differences in the permittivity, the Born charges and the force constants were added to those in r²SCAN, and those in χ⁽²⁾ and the Raman tensors in proportion to these tensors' size.", "The largest r is then 2.58 pm/V, n³r is 29.9 pm/V, and n³r over the permittivity 2.28 pm/V.", "The repeat adds ABINIT's difference from our DFT code, which is known only in the LDA. So it tests neither our DFT code's nonlinear response in any other functional, nor our own scripts, which work out the figures for both codes."], "run_times": {"this_calculation": ["Our DFT code, LDA DFPT Raman tensors and χ⁽²⁾ with their ground state (9 atoms, 147 k-points, 324-point k-mesh for the density and further k-points of its own for the field's response): 34 s on 16 vCPUs (AMD EPYC).", "Our DFT code, LDA DFPT Γ-point phonons, permittivity and Born charges with their ground state (9 atoms, 144 k-points, further k-points of its own for the field's response): 16 s on 16 vCPUs (AMD EPYC)."]}}], "notes_on_the_results": {"notes": ["The electrons' response keeps r²SCAN's own gap, which is about 2.7 eV on its k-mesh, though a mesh can miss the band edges. The cell is clamped, as above its acoustic resonances, so the part that a piezoelectric strain adds is left out.", "The product n³r is largest for about the same light and field as r.", "The ratio of n³r to the clamped permittivity along the field is largest for about the same light and field as r.", "The remaining notes are on the crystal's structure and ground state.", "The crystal lies 6 meV per atom above another structure of this formula, one from our own calculations in space group P4/m."]}, "run_times": {"this_property": ["Our DFT code, r²SCAN DFPT Raman tensors and χ⁽²⁾ with their ground state (9 atoms, 147 k-points, further k-points of its own for the field's response): 53 s on 16 vCPUs (Intel Xeon).", "Our DFT code, r²SCAN DFPT Γ-point phonons, permittivity and Born charges with their ground state (9 atoms, 144 k-points, further k-points of its own for the field's response): 28 s on 16 vCPUs (AMD EPYC).", "Together these used 22 vCPU-minutes."]}}